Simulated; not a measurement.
{"formula": "Mg2Mn3O8", "space_group": "C2/m", "property": "orbital make-up of the electronic states", "method": {"name": "r²SCAN+U (U = 1.7 eV on Mn), with Löwdin's projections of the states", "program": "our DFT code", "known_error": "In our tests on eleven compounds of Cr to Ni, VASP's U, which acts on other orbitals than our DFT code's, gave the d states 1 to 9 points more of the valence edge, in one made the lowest empty state another band's, and moved the d states' centre up by up to 0.4 eV and the anion's p down by up to 0.6 in the five where those were compared, while another choice of orbitals often changes a share by 10 to 60% of itself."}, "notes": ["Our DFT code projects the states on free atoms' orbitals, made orthogonal by Löwdin's method, and our own script averages over energy, so counts and shares are approximate.", "A shell's centre is the mean energy of the middle 80% of its filled states, over all its element's atoms, and its marks are the means around their 10% and 90% points. Its count includes its share of the bonds, so a formally empty shell has one too.", "What a shell has below the lowest energy that is counted, as in the 2s bands of N, O and F, is left out, so its count can be short.", "Energies are from the valence-band top, and states are counted down to −12 eV. A shell may have gaps between its marks, so its centre is a mean and needn't be a level. Weight in a distant band can pull a mark far out, and the centre too.", "The U lowers the filled states of the shell that it acts on and raises the empty ones, so these figures depend on its size.", "The shares of the highest filled and the lowest empty state are means over any states that are degenerate with them. Those within 0.3 eV can differ, since a flatter band nearby can outweigh that state.", "The rest of the states lies in shells that aren't named, such as most elements' outer s, or in no orbital, as between the atoms. Most metals' empty p shells aren't projected on, so their neighbours' counts and shares take in part of that weight.", "The remaining notes are on the crystal's structure and ground state.", "In our tests on oxides, the gap in r²SCAN with a U missed measured ones by 0.5 eV on average, and was about as often too wide as too narrow.", "r²SCAN+U can choose the wrong magnetic order, or give one to a crystal that really has none."], "values": {"filled_shells": {"Mn 3d": {"electrons_per_atom": 4.8, "centre_eV": -3.75, "lower_mark_eV": -5.8, "upper_mark_eV": -1.1}, "O 2p": {"electrons_per_atom": 5.1, "centre_eV": -2.71, "lower_mark_eV": -5.1, "upper_mark_eV": -0.6}}, "shares_within_0.3_eV_of_the_valence_band_top_percent": {"O 2p": 85, "Mn 3d": 13, "the rest": 2}, "shares_within_0.3_eV_of_the_conduction_band_bottom_percent": {"Mn 3d": 60, "O 2p": 32, "the rest": 8}, "shares_of_the_highest_filled_state_percent": {"O 2p": 86, "Mn 3d": 13, "the rest": 1}, "shares_of_the_lowest_empty_state_percent": {"Mn 3d": 62, "O 2p": 28, "the rest": 10}}, "structure": {"cell": {"a": 10.092, "b": 5.678, "c": 4.829, "beta": 107.95}, "sites": [["Mg", "4i", 0.279, 0, 0.8577], ["Mn", "2a", 0, 0, 0], ["Mn", "4h", 0, 0.2604, 0.5], ["O", "4i", 0.1036, 0, 0.4016], ["O", "4i", 0.3932, 0, 0.5777], ["O", "8j", 0.1133, 0.2268, 0.8921]], "relaxed_in": "r²SCAN+U (U = 1.7 eV on Mn)", "starting_structure": "a calculated one from the Materials Project"}, "ground_state": {"method": "r²SCAN+U", "program": "our DFT code", "energy_above_hull_meV_per_atom": 6, "magnetic_order": "antiferromagnetic"}, "notes_on_the_results": {"notes": ["The remaining notes are on the crystal's structure and ground state.", "The crystal lies 6 meV per atom above another structure of this formula, one built by analogy with a form of Ca₂Pt₃O₈, in space group R-3m."]}, "run_times": {"this_property": ["Our DFT code, r²SCAN+U single point with density of states (26 atoms, 90 k-points, 720-point k-mesh for the density of states, spin-polarised): 17 min on 16 vCPUs (AMD EPYC)."]}}